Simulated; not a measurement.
{"formula": "CdZn7Se8", "space_group": "F-43m", "property": "phonon spectrum", "method": {"name": "harmonic phonons by finite displacements in r²SCAN", "program": "The DFT code for the forces and phonopy 4.13 for the interpolation, with our own scripts for the force constants and sums", "known_error": "In our tests of r²SCAN on insulators without moments, the highest optical frequency at Γ, without any longitudinal shift, was typically 1.3% from the measured one (91 crystals) and the entropy at 298 K 1.2% (62), with nine in ten within about 6 and 4%, but one soft polar mode was 30% too low."}, "notes": ["The force constants are from frozen waves at 3 distinct wavevectors, on a superlattice that is at least 16 Å across.", "The LO–TO splitting is from Born charges and ε∞ found by perturbation theory with r²SCAN.", "The optical frequencies at Γ are without the shift of the longitudinal modes.", "The sums over the modes are given whether or not the crystal survives to each temperature, and leave out anharmonicity and thermal expansion.", "An instability between the calculated wavevectors could be missed, as could a weak one to a uniform strain.", "The Debye temperature is that of a Debye spectrum with the same mean frequency, and can lie far from the usual one, which rests on the sound waves.", "The dispersion's lines are in the reciprocal axes of the conventional cell, and run from Γ up to the wave that doubles the primitive cell. A point with * is interpolated, which is least sure for the lowest branches, and can make a real mode imaginary. At ζ = 0 the longitudinal modes have their shift for that direction.", "The remaining notes are on the crystal's structure and ground state.", "The gap in r²SCAN is typically 20 to 30% too narrow, by our tests."], "structure": {"cell": {"a": 11.452}, "sites": [["Cd", "4a", 0, 0, 0], ["Zn", "4b", 0.5, 0.5, 0.5], ["Zn", "24g", 0.0007, 0.25, 0.25], ["Se", "16e", 0.3749, 0.3749, 0.3749], ["Se", "16e", 0.8692, 0.8692, 0.8692]], "relaxed_in": "r²SCAN", "starting_structure": "an ordered model of a disordered alloy, made by putting other elements into a structure from the Materials Project or the Crystallography Open Database and relaxing it with the learned potential PET-OMat"}, "values": {"has_imaginary_modes": false, "highest_frequency_cm-1": 243, "optical_frequencies_at_gamma_cm-1": [45, 45, 45, 53, 53, 54, 54, 54, 67, 67, 67, 71, 71, 71, 164, 164, 164, 172, 189, 189, 190, 190, 190, 192, 194, 194, 194, 196, 196, 196, 198, 198, 198, 204, 204, 204, 206, 206, 206, 207, 207, 214, 214, 214, 214], "highest_longitudinal_frequency_at_gamma_cm-1": 243, "frequencies_at_zone_boundary_cm-1": {"L": [38, 38, 43, 43, 58, 58, 66, 68, 68, 68, 70, 84, 84, 87, 87, 88, 108, 110, 150, 150, 154, 154, 155, 160, 194, 194, 195, 195, 196, 196, 196, 197, 201, 201, 202, 202, 204, 204, 207, 207, 210, 217, 217, 218, 218, 220, 228, 235], "X": [49, 49, 60, 60, 60, 60, 62, 62, 69, 82, 84, 84, 86, 86, 92, 92, 110, 112, 137, 138, 138, 143, 172, 172, 176, 178, 193, 193, 196, 196, 197, 198, 199, 199, 201, 201, 205, 206, 210, 210, 213, 215, 220, 220, 222, 224, 234, 234]}, "dispersion_cm-1": {"(ζ, 0, 0)": {"ζ = 0": [0, 0, 0, 45, 45, 45, 53, 53, 54, 54, 54, 67, 67, 67, 71, 71, 71, 164, 164, 164, 172, 189, 189, 190, 190, 190, 192, 194, 194, 196, 196, 196, 196, 198, 198, 203, 204, 204, 206, 206, 206, 207, 207, 212, 214, 214, 214, 243], "ζ = 1/2*": [32, 32, 51, 51, 57, 57, 57, 61, 67, 67, 70, 71, 71, 75, 76, 80, 80, 150, 151, 151, 154, 157, 181, 182, 182, 184, 194, 194, 196, 196, 197, 198, 199, 199, 203, 203, 204, 206, 208, 209, 209, 211, 216, 216, 217, 219, 221, 240], "ζ = 1": [49, 49, 60, 60, 60, 60, 62, 62, 69, 82, 84, 84, 86, 86, 92, 92, 110, 112, 137, 138, 138, 143, 172, 172, 176, 178, 193, 193, 196, 196, 197, 198, 199, 199, 201, 201, 205, 206, 210, 210, 213, 215, 220, 220, 222, 224, 234, 234]}, "(ζ, ζ, 0)": {"ζ = 0": [0, 0, 0, 45, 45, 45, 53, 53, 54, 54, 54, 67, 67, 67, 71, 71, 71, 164, 164, 164, 172, 189, 189, 190, 190, 190, 192, 194, 194, 196, 196, 196, 196, 198, 198, 203, 204, 204, 206, 206, 206, 207, 207, 212, 214, 214, 214, 243], "ζ = 1/2*": [32, 50, 50, 58, 59, 62, 66, 66, 69, 70, 73, 78, 79, 80, 84, 85, 89, 132, 134, 150, 154, 156, 160, 173, 185, 192, 193, 194, 195, 196, 198, 198, 200, 201, 202, 204, 205, 205, 207, 209, 211, 216, 217, 219, 220, 221, 223, 235], "ζ = 1": [49, 49, 60, 60, 60, 60, 62, 62, 69, 82, 84, 84, 86, 86, 92, 92, 110, 112, 137, 138, 138, 143, 172, 172, 176, 178, 193, 193, 196, 196, 197, 198, 199, 199, 201, 201, 205, 206, 210, 210, 213, 215, 220, 220, 222, 224, 234, 234]}, "(ζ, ζ, ζ)": {"ζ = 0": [0, 0, 0, 45, 45, 45, 53, 53, 54, 54, 54, 67, 67, 67, 71, 71, 71, 164, 164, 164, 172, 189, 189, 190, 190, 190, 192, 194, 194, 196, 196, 196, 196, 198, 198, 203, 204, 204, 206, 206, 206, 207, 207, 212, 214, 214, 214, 243], "ζ = 1/4*": [23, 23, 47, 47, 55, 55, 56, 59, 62, 68, 68, 70, 70, 71, 77, 78, 78, 146, 156, 156, 162, 170, 170, 173, 194, 194, 194, 194, 196, 196, 197, 197, 200, 200, 203, 203, 204, 205, 207, 207, 207, 213, 213, 215, 215, 216, 220, 240], "ζ = 1/2": [38, 38, 43, 43, 58, 58, 66, 68, 68, 68, 70, 84, 84, 87, 87, 88, 108, 110, 150, 150, 154, 154, 155, 160, 194, 194, 195, 195, 196, 196, 196, 197, 201, 201, 202, 202, 204, 204, 207, 207, 210, 217, 217, 218, 218, 220, 228, 235]}}, "density_of_states": {"bin_width_cm-1": 20, "percent_of_modes": [0, 2, 9, 16, 8, 1, 3, 7, 4, 19, 24, 6, 0]}, "mean_frequency_cm-1": 149, "mean_frequency_by_element_cm-1": {"Cd": 110, "Zn": 143, "Se": 159}, "debye_temperature_of_the_mean_frequency_K": 286, "widest_gap_cm-1": 0, "zero_point_energy_meV_per_atom": 27.7, "vibrational_free_energy_meV_per_atom": {"50 K": 27, "100 K": 22, "200 K": 0, "298 K": -33, "600 K": -179, "1000 K": -431}, "vibrational_entropy_J_per_K_mol_atoms": {"50 K": 5.1, "100 K": 13.9, "200 K": 27.8, "298 K": 37.0, "600 K": 54.0, "1000 K": 66.6}, "isochoric_heat_capacity_J_per_K_mol_atoms": {"50 K": 8.6, "100 K": 16.9, "200 K": 22.4, "298 K": 23.7, "600 K": 24.6, "1000 K": 24.8}, "isochoric_specific_heat_at_298_K_J_per_g_K": 0.316, "mean_on_site_force_constant_N_per_m": {"Cd": 110, "Zn": 94, "Se": 136}, "rms_displacement_along_one_axis_at_298_K_Å": {"Cd": 0.126, "Zn": 0.116, "Se": 0.101}, "rms_displacement_along_one_axis_at_0_K_Å": {"Cd": 0.045, "Zn": 0.049, "Se": 0.042}}, "ground_state": {"method": "r²SCAN", "program": "dft", "energy_above_hull_meV_per_atom": 12, "magnetic_order": "none"}, "notes_on_the_results": {"notes": ["The zone's boundary is listed only where a wave doubles the cell. The softest mode there has 44% of its kinetic energy on Se, 30% on Cd and 27% on Zn, and moves the atoms mostly across the wavevector. Cd moves furthest.", "The spectrum has no gap wider than 6 cm⁻¹."]}, "run_times": {"this_property": ["r²SCAN single point (16 atoms, 4×4×4 k-mesh): 17 s on 4 vCPUs (AMD EPYC).", "r²SCAN single point, 26 runs: from 15 s (16 atoms, 4×4×4 k-mesh) to 45 s (32 atoms, 32 k-points) on 16 vCPUs, summing to 12 min.", "r²SCAN DFPT permittivity and Born charges with their ground state (16 atoms, 4×4×4 k-mesh, further k-points of its own for the field's response): 30 s on 16 vCPUs (AMD EPYC).", "phonopy, phonon spectrum and thermal properties from given force constants (16 atoms): 2 s on 4 vCPUs (AMD EPYC).", "phonopy, phonon density of states from given force constants (16 atoms): 3 s on 4 vCPUs (AMD EPYC).", "phonopy, phonon dispersion from given force constants (16 atoms): 3 s on 4 vCPUs (AMD EPYC).", "Together these used 3.5 vCPU-hours."]}}